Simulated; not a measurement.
{"formula": "Ti2CoCu", "space_group": "P4/mmm", "property": "plasma frequency and Fermi velocity", "method": {"name": "r²SCAN", "program": "The DFT code and BoltzTraP2 26.3.1", "known_error": "In our tests on 28 metals, its plasma frequencies missed the measured ones by 13% in the median and were mostly too high, most of all in the magnets Fe and FeSn, at 1.7 and 2.6 times the measured."}, "notes": ["BoltzTraP2 interpolated the bands from 324 irreducible k-points. The sums over the Fermi surface are at 300 K, without spin–orbit coupling. The plasma frequency is Drude's, unscreened. All electrons are taken to have one mean free path λ, which isn't calculated. Correlations that make electrons heavier are left out.", "These are the figures of the magnetic order that is given, and can change much with that order.", "The remaining notes are on the crystal's structure and ground state.", "r²SCAN puts the magnetic metals Cr, Fe and Co too low in energy beside many of their compounds, so one that has been made can seem unstable, most of all where that element is among its competing phases.", "r²SCAN can give a metal moments that are too large, or that the real one lacks, and can choose the wrong order."], "structure": {"cell": {"a": 3.028, "c": 6.061}, "sites": [["Ti", "2g", 0, 0, 0.2436], ["Co", "1c", 0.5, 0.5, 0], ["Cu", "1d", 0.5, 0.5, 0.5]], "relaxed_in": "r²SCAN", "starting_structure": "a calculated one from the Alexandria database"}, "values": {"plasma_frequency_eV": 4.05, "rms_fermi_velocity_1e5_m_per_s": 4.22, "resistivity_times_mean_free_path_1e-16_ohm_m2": 13.4, "lowest_plasma_frequency_eV": 4.0, "highest_plasma_frequency_eV": 4.07, "resistivity_times_mean_free_path_along_best_axis_1e-16_ohm_m2": 13.1, "resistivity_times_mean_free_path_along_worst_axis_1e-16_ohm_m2": 13.9, "spin_polarisation_of_current_percent": 75}, "ground_state": {"method": "r²SCAN", "program": "dft", "energy_above_hull_meV_per_atom": 51, "magnetic_order": "ferrimagnetic"}, "notes_on_the_results": {"notes": ["The plasma frequency is 4.07 eV in the ab plane and 4.00 along c, with a root mean square of 4.05.", "The resistivity times λ is 13.1 × 10⁻¹⁶ Ω m² in the ab plane and 13.9 along c, with a harmonic mean of 13.4.", "The mean plasma frequency is 3.79 eV for the spin of the positive moments and 1.42 eV for the spin of the negative moments, which add in squares. In these sums the two spins have 0.33 and 0.16 states per eV and atom, with root-mean-square velocities of 4.78 and 2.63 × 10⁵ m/s. With one relaxation time, the current's spin polarisation is 75%, in favour of the spin of the positive moments."]}, "run_times": {"this_property": ["r²SCAN single point with band energies, 3 runs (4 atoms, 3,872 k-points, spin-polarised): from 12 s (bands at 324 k-points) to 14 s (bands at 320 k-points) on 16 vCPUs (AMD EPYC), summing to 39 s.", "BoltzTraP2, band interpolation and Boltzmann transport, 2 runs (4 atoms, 7 bands): 6 s (126 irreducible k-points) and 8 s (324 irreducible k-points) on 4 vCPUs (AMD EPYC).", "Together these used 11 vCPU-minutes."]}}